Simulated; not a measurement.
{"formula": "MgGa2HfO6", "space_group": "R3", "property": "refractive index and optical absorption", "method": {"name": "r²SCAN by independent particles, moved to HSE06's gap, without excitons, local fields, phonons or spin–orbit coupling", "program": "dft", "known_error": "In our tests on 54 crystals with direct gaps over 1.2 eV, it missed the refractive index measured below the gap by 3% on average, while Abbe numbers were about a quarter too high, and absorption near the edge was often only half the measured."}, "notes": ["The remaining notes are on the crystal's structure and ground state.", "The gap in r²SCAN is typically 20 to 30% too narrow, by our tests."], "values": {"refractive_index_at_long_wavelengths": 1.93, "electronic_permittivity": 3.71, "refractive_index_at_589_nm": 1.96, "refractive_index_at_589_nm_by_polarisation": {"across c": 1.97, "along c": 1.93}, "birefringence_at_long_wavelengths": 0.038, "birefringence_at_589_nm": 0.04, "abbe_number": 48, "onset_of_direct_absorption_at_1_per_μm_eV": 5.5, "onset_above_band_gap_eV": 0.06, "onset_of_direct_absorption_at_10_per_μm_eV": 6.08, "direct_absorption_at_589_nm_per_μm": 0, "efficiency_of_an_ideal_solar_cell_0.5_μm_thick_by_direct_absorption_percent": 0.0}, "structure": {"cell": {"a": 5.135, "c": 13.775}, "sites": [["Mg", "3a", 0, 0, 0], ["Ga", "3a", 0, 0, 0.2137], ["Ga", "3a", 0, 0, 0.7077], ["Hf", "3a", 0, 0, 0.4964], ["O", "9b", 0.0405, 0.3528, 0.7729], ["O", "9b", 0.0441, 0.6869, 0.2725]], "relaxed_in": "r²SCAN", "starting_structure": "a calculated one from the Alexandria database"}, "ground_state": {"method": "r²SCAN", "program": "dft", "energy_above_hull_meV_per_atom": 103, "magnetic_order": "none"}, "notes_on_the_results": {"notes": ["Every transition is moved up by 1.03 eV, which makes the least direct gap 5.48 eV, as in HSE06. The band gap in HSE06 is 5.44 eV, and without phonons nothing is absorbed between the two.", "The transition across r²SCAN's least direct gap, at Γ, is allowed: its Kane energy 2|p|²/m is 4.93 eV, as a mean over polarisations (7.4 across c and 0.00 along c). That is summed over the 2 transitions within about 0.03 eV of the lowest. Another strong transition lies only 0.08 eV higher, and isn't counted.", "The polarisations' onsets lie close together: their spread, from where one reaches 1 per μm to where all do, is 0.07 eV.", "Up to 12 eV, the mean ε₂, smoothed by 0.1 eV, has peaks of 4.8 at 8.3 eV and 5.1 at 11.0 eV.", "The onsets share the error of HSE06's gap. In our tests on crystals other than halides to which it gave 4 to 6 eV, HSE06 missed 14 measured band gaps by 0.4 eV on average, nearly always too narrow, and 28 edges of absorption by as much, either way."]}, "run_times": {"this_property": ["HSE06 single point with band energies (10 atoms, 4×4×4 k-mesh, bands at 3 k-points): 18 s on 16 vCPUs (AMD EPYC).", "r²SCAN single point with independent-particle optics (10 atoms, 196 k-points, 80 bands, k·p interpolation between the k-points): 34 s on 4 vCPUs (AMD EPYC).", "r²SCAN single point with independent-particle optics (10 atoms, 196 k-points, 1 k-point for the optics, 22 empty bands): 16 s on 4 vCPUs (AMD EPYC).", "Together these used 8.1 vCPU-minutes."]}}